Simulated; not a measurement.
{"formula": "C10H8Cu2N8", "space_group": "P2_1/c", "property": "refractive index and optical absorption", "method": {"name": "r²SCAN+rVV10 by independent particles, moved to HSE06's gap, without excitons, local fields, phonons or spin–orbit coupling", "program": "dft", "known_error": "In our tests on 54 crystals with direct gaps over 1.2 eV, it missed the refractive index measured below the gap by 3% on average, while Abbe numbers were about a quarter too high, and absorption near the edge was often only half the measured."}, "notes": ["The onsets share the error of HSE06's gap. In our tests on 80 compounds of Cu or Ag, HSE06 missed the measured gap by 0.35 eV on average, and was usually too narrow.", "The remaining notes are on the crystal's structure and ground state.", "r²SCAN makes azides too stable beside N₂. So an azide can seem stable though the real one would release energy by giving off N₂."], "caution": "Some of these results are doubtful; see the notes after them.", "values": {"refractive_index_at_long_wavelengths": 2.13, "electronic_permittivity": 4.53, "refractive_index_at_589_nm": 2.55, "refractive_index_at_589_nm_by_polarisation": {"nearly perpendicular to the ab plane": 2.11, "along b": 2.48, "at 9° from a": 3.01}, "birefringence_at_long_wavelengths": 0.651, "birefringence_at_589_nm": 0.896, "abbe_number": null, "onset_of_direct_absorption_at_1_per_μm_eV": 1.98, "onset_above_band_gap_eV": 0.15, "onset_of_direct_absorption_at_10_per_μm_eV": 2.67, "direct_absorption_at_589_nm_per_μm": 7.2, "efficiency_of_an_ideal_solar_cell_0.5_μm_thick_by_direct_absorption_percent": 21.6}, "structure": {"cell": {"a": 8.8, "b": 7.762, "c": 10.03, "beta": 124.87}, "sites": [["Cu", "4e", 0.0478, 0.1405, 0.1107], ["C", "4e", 0.2551, 0.0633, 0.6232], ["C", "4e", 0.3238, 0.1851, 0.0475], ["C", "4e", 0.3563, 0.5328, 0.0837], ["C", "4e", 0.427, 0.228, 0.5053], ["C", "4e", 0.4461, 0.0486, 0.5223], ["N", "4e", 0.0968, 0.6884, 0.3084], ["N", "4e", 0.1131, 0.7102, 0.7307], ["N", "4e", 0.1347, 0.614, 0.6512], ["N", "4e", 0.2375, 0.2354, 0.6059], ["H", "4e", 0.1857, 0.0027, 0.6719], ["H", "4e", 0.3058, 0.0464, 0.0334], ["H", "4e", 0.3614, 0.6706, 0.1009], ["H", "4e", 0.4925, 0.1982, 0.9598]], "relaxed_in": "r²SCAN+rVV10", "starting_structure": "a measured one from the Crystallography Open Database"}, "ground_state": {"method": "r²SCAN+rVV10", "program": "dft", "energy_above_hull_meV_per_atom": 318, "magnetic_order": "none"}, "notes_on_the_results": {"notes": ["Every transition is moved up by 0.97 eV, which makes the least direct gap 1.83 eV, as in HSE06. That is also its band gap.", "The transition across r²SCAN+rVV10's least direct gap, at Γ, is forbidden or nearly so: its Kane energy 2|p|²/m is under 0.01 eV. The first transition at that point whose mean Kane energy is 1 eV or more lies 2.70 eV higher.", "The polarisations' onsets lie close together: their spread, from where one reaches 1 per μm to where all do, is 0.05 eV.", "Up to 9 eV, the mean ε₂, smoothed by 0.1 eV, has peaks of 2.3 at 3.3 eV, 6.5 at 5.3 eV, 3.1 at 6.5 eV and 3.0 at 7.1 eV.", "Light of 589 nm lies above the direct gap, so the index there is the real part of a complex one, which we haven't tested and which can change fast with the wavelength. The mean index doesn't rise from 656 nm to 486, where it is 2.39 and 2.30, so it has no Abbe number.", "Sunlight (AM1.5G) offers 18.9 mA/cm² above the band gap of 1.83 eV, of which a film 500 nm thick on a mirror, with no reflection at its front, absorbs 15.4. With only the radiative loss of a perfect absorber with that gap, a film's efficiency would be 21.6%. That is as uncertain as the absorption near the edge.", "The shift exceeds the gap that it corrects, so the strength of the absorption near the edge is uncertain. Local fields, which are strong in a molecule or a molecular ion, would lower the index most along its bonds, and can halve the birefringence.", "The remaining notes are on the crystal's structure and ground state.", "Its volume ends 8% smaller than in the measured structure from which it began.", "At its size, the gap in r²SCAN+rVV10 is typically 20 to 40% too narrow, by our tests, and can be under half the real one."]}, "run_times": {"this_property": ["HSE06 single point with band energies (56 atoms, 30 k-points, bands at 6 k-points): 50 s on 32 vCPUs (AMD EPYC).", "r²SCAN+rVV10 single point with independent-particle optics (56 atoms, 64 k-points, 262 bands, k·p interpolation between the k-points): 85 s on 16 vCPUs (AMD EPYC).", "r²SCAN+rVV10 single point with independent-particle optics (56 atoms, 64 k-points, 1 k-point for the optics, 67 empty bands): 46 s on 16 vCPUs (AMD EPYC).", "Together these used 62 vCPU-minutes."]}}